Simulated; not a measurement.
{"property": "charge levels of a point defect", "host": "orthorhombic Si₂N₂O", "formula": "Si2N2O", "space_group": "Cmc2_1", "defect": "a vacancy of O", "symbol": "v_O", "method": "The defects' values and the gaps are calculated by DFT, and not measured. The main ones are the hybrid HSE06's, with PBE0's and r²SCAN's beside them where those were obtained. The program is the DFT code, a plane-wave PAW code, at 420 eV, with one mean-value k-point in each supercell. In every functional the cell is held at r²SCAN's lattice, and the host's sites and the distances between them are r²SCAN's. At each charge r²SCAN relaxed many starts in the small cell (sites, bonds made or broken, spins and random moves), and the best of those in the main cell. HSE06 then relaxed the best few at the charges that might be stable, with further starts where a carrier might settle on one atom. PBE0, whose gap is wider, relaxed HSE06's lowest states again. Charged cells have Kumagai and Oba's correction (Phys. Rev. B 89, 195205), by our own code, with the static permittivity. Band edges are the perfect crystal's in the same functional, a hybrid's from a coarse mesh plus r²SCAN's change to a fine one, and they aren't shifted to the measured gap. As a check of the size, r²SCAN's lowest structures were relaxed again in the large cell. There is no spin–orbit coupling, dispersion term or vibrational energy. Each run's spin is collinear and fixed. Open shells with no net spin were tried only on dangling bonds in a covalent crystal, or where some moments had turned over by themselves. Holes on separate anions were mostly tried only with parallel spins, so their net spin is undecided.", "known_error": "Against 60 measured levels of pairs, most of them in Si and none a deep one in an oxide, this method's HSE06 missed by 0.09 eV on average and by at most 0.42, so close levels or spins may be in the wrong order, and 14 of the 60 came out metastable or at or beyond a band's edge. Against 18 measured binding energies HSE06 missed by 0.21 eV on average and by at most 0.74, nearly always binding too strongly. Other functionals' values weren't checked against measurements. Levels in wide-gap oxides and nitrides are probably less sure, since they move with the share of exact exchange. The large cell moved about 95% of r²SCAN's levels and bindings by 0.09 eV or less, though it tends to move a layered host's further. Searching 61 defects again, with three times the random moves, found a lower state in HSE06 for 5 of them, by 0.2 to 0.5 eV, and at 7 of 183 stable charges.", "definitions": "Each charge has the lowest sites, shape and spin that were found for it, so a level may join states on unlike sites. Levels are thermodynamic. Stable charges, structures and unlabelled values are HSE06's. A level at or just beyond an edge is of a localised state, and may lie inside the real gap, above all where HSE06's is too narrow. Another functional's values are for the same charges, from its own valence band, and may lie outside its own gap. They're left out where no such state was obtained in it, or its lowest isn't counted. A state isn't counted if a carrier has over 30% of its weight spread on the far half of the atoms, so shallow, hydrogen-like levels are missing, and such a donor or acceptor shows as charged across the gap. Nor is one in which the host breaks down at an extreme charge, by joining its anions with more holes than the parts bring or by further atoms leaving their sites, though most that have a milder charge's shape do count, as do most pairs with v_O at +2. Such states weren't searched in full. A state's energy is its cell's less the perfect cell's, with its electrons exchanged at the valence band's top and no reservoir for its atoms. Its nearest atoms are in Å from its middle. An atom's moment is the spin in its share of the cell, which can be a neighbour's dangling bond's. A small v is a vacancy.", "notes_with_values_in_HSE06_unless_they_name_another_method": [], "band_gap_eV": {"HSE06": 6.61, "PBE0": 7.36, "r2SCAN": 5.61}, "stable_charges_in_HSE06": [2, 0, -1, -2], "charge_transition_levels": [{"transition": "(+2/0)", "above_valence_band_eV": {"HSE06": 1.33, "PBE0": 1.72, "r2SCAN": 0.65, "r2SCAN_in_the_large_cell": 0.65}, "below_conduction_band_in_HSE06_eV": 5.28}, {"transition": "(0/-1)", "above_valence_band_eV": {"HSE06": 5.75, "PBE0": 6.15, "r2SCAN": 5.02, "r2SCAN_in_the_large_cell": 5.03}, "below_conduction_band_in_HSE06_eV": 0.86}, {"transition": "(-1/-2)", "above_valence_band_eV": {"HSE06": 6.27, "PBE0": 6.66, "r2SCAN": 5.6, "r2SCAN_in_the_large_cell": 5.62}, "below_conduction_band_in_HSE06_eV": 0.34}], "levels_of_metastable_charges_between": [{"transition": "(+2/+1)", "above_valence_band_eV": {"HSE06": 1.67, "PBE0": 2.07, "r2SCAN": 0.87, "r2SCAN_in_the_large_cell": 0.88}, "below_conduction_band_in_HSE06_eV": 4.93}, {"transition": "(+1/0)", "above_valence_band_eV": {"HSE06": 0.99, "PBE0": 1.37, "r2SCAN": 0.43, "r2SCAN_in_the_large_cell": 0.42}, "below_conduction_band_in_HSE06_eV": 5.62}], "states": [{"method": "HSE06", "charge": 2, "stable_for_fermi_levels_eV": [0.0, 1.33], "net_spin_μB": 0, "structure": "A 2-fold site of O is empty.", "energy_eV": {"HSE06": 567.759}, "of_which_Kumagai_Oba_correction_eV": 0.944, "nearest_atoms": ["Si -2.15 0.43 -0.29", "Si 2.15 0.43 -0.29"]}, {"method": "HSE06", "charge": 1, "stable_for_fermi_levels_eV": null, "net_spin_μB": 1, "structure": "A 2-fold site of O is empty. Its largest moments, in μB, are 0.31 on Si and 0.31 on Si.", "energy_eV": {"HSE06": 569.434}, "of_which_Kumagai_Oba_correction_eV": 0.219}, {"method": "HSE06", "charge": 0, "stable_for_fermi_levels_eV": [1.33, 5.75], "net_spin_μB": 0, "structure": "A 2-fold site of O is empty. Of the host's other atoms, these have drawn together: Si–Si from 3.14 to 2.62 Å.", "energy_eV": {"HSE06": 570.421}, "of_which_Kumagai_Oba_correction_eV": 0, "nearest_atoms": ["Si -1.31 -0.35 -0.26", "Si 1.31 -0.35 -0.26"]}, {"method": "HSE06", "charge": -1, "stable_for_fermi_levels_eV": [5.75, 6.27], "net_spin_μB": 1, "structure": "A 2-fold site of O is empty. Of the host's other atoms, these have drawn together: Si–Si from 3.14 to 2.39 Å. Its largest moments, in μB, are 0.27 on Si and 0.26 on Si.", "energy_eV": {"HSE06": 576.169}, "of_which_Kumagai_Oba_correction_eV": 0.289, "nearest_atoms": ["Si -1.19 0.34 -0.19", "Si 1.19 0.33 -0.22"]}, {"method": "HSE06", "charge": -2, "stable_for_fermi_levels_eV": [6.27, 6.61], "net_spin_μB": 0, "structure": "A 2-fold site of O is empty. Of the host's other atoms, these have drawn together: Si–Si from 3.14 to 2.39 Å and Si–Si from 2.94 to 2.40 Å.", "energy_eV": {"HSE06": 582.436}, "of_which_Kumagai_Oba_correction_eV": 1.068, "nearest_atoms": ["Si -1.11 -0.41 0.09", "Si 1.25 -0.33 -0.29"], "next_state_found": {"method": "HSE06", "higher_by_eV": {"HSE06": 0.16}, "net_spin_μB": 2, "structure": "A 2-fold site of O is empty. Of the host's other atoms, these have drawn together: Si–Si from 3.14 to 2.21 Å. Its largest moments, in μB, are 0.58 on Si and 0.58 on Si."}}, {"method": "HSE06", "charge": -3, "stable_for_fermi_levels_eV": null, "net_spin_μB": 1, "structure": "A 2-fold site of O is empty. Of the host's other atoms, these have drawn together: Si–Si from 3.14 to 2.24 Å and Si–Si from 2.94 to 2.39 Å. Its largest moments, in μB, are 0.39 on Si and 0.23 on Si.", "energy_eV": {"HSE06": 589.641}, "of_which_Kumagai_Oba_correction_eV": 2.366}], "search": {"charges_tried": [-4, -3, -2, -1, 0, 1, 2], "r2SCAN_relaxations_in_the_small_cell": 384, "r2SCAN_relaxations_in_the_main_cell": 36, "HSE06_relaxations": 13}, "host_crystal": {"lattice": "relaxed in r²SCAN", "primitive_cell_Å": ["0.0000 0.0000 4.8561", "4.4422 2.7507 0.0000", "-4.4422 2.7507 0.0000"], "atoms_Å": ["Si -2.8714 3.5795 4.8557", "Si 2.8714 1.9219 2.4276", "Si 2.8714 3.5795 4.8557", "Si -2.8714 1.9219 2.4276", "O 0.0000 1.1598 0.2482", "O 0.0000 4.3416 2.6763", "N -2.5025 3.4336 3.1812", "N 2.5025 2.0679 0.7531", "N 2.5025 3.4336 3.1812", "N -2.5025 2.0679 0.7531"], "static_permittivity_in_r2SCAN_xx_yy_zz": [5.3, 6.1, 6.4], "supercells": {"small": {"atoms": 80, "nearest_image_Å": 10.4}, "main": {"atoms": 160, "nearest_image_Å": 13.5, "matrix": [[-2, 2, 1], [-2, -2, -1], [0, -2, 1]], "k_point": [0.23, 0.27, -0.25]}, "large": {"atoms": 320, "nearest_image_Å": 17.2}}}, "run_times": ["search of many r²SCAN relaxations, four at a time, in the small cell, 7 runs (79 atoms): 424 to 1,475 s each on 16 vCPUs (AMD EPYC).", "r²SCAN relaxation, in the main cell, 37 runs: 28 to 253 s each on 8 vCPUs (AMD EPYC).", "HSE06 band edges, in the primitive cell (10 atoms): 25 s on 32 vCPUs (AMD EPYC).", "r²SCAN band edges, in the primitive cell, 2 runs (10 atoms): 5 to 22 s each on 32 vCPUs (AMD EPYC).", "HSE06 relaxation, in the main cell, 14 runs: 5 to 12 s each on one H100.", "r²SCAN relaxation, in the large cell, 7 runs: 4 to 9 s each on one H100.", "PBE0 relaxation, in the main cell, 7 runs: 5 to 9 s each on one H100.", "PBE0 band edges, in the primitive cell (10 atoms): 18 s on 32 vCPUs (AMD EPYC)."]}